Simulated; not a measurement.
{"formula": "NbPtAu", "space_group": "Cmcm", "property": "Bader charges", "method": {"name": "r²SCAN, with Bader's analysis of the density", "program": "our DFT code", "known_error": "In our tests on over 100 crystals, our DFT code's and VASP's mean charges of an element differed by 0.01 e in the median, and by about 0.3 e at most, in perchlorates, where our DFT code's match a calculation with all the electrons."}, "notes": ["A Bader charge is not an oxidation state: in a salt it's usually smaller, and in an alloy it also counts how the atoms share the space.", "Our own script averages the atoms' charges, and gives any maximum of the density on a bond between two like atoms of a non-metal or metalloid to those atoms.", "Electrons between the atoms, as in an electride, count as an atom's unless the density has a maximum there.", "The values leave out spin–orbit coupling."], "values": {"mean_charges_e": {"Nb": 1.18, "Pt": -0.92, "Au": -0.27}, "mean_basin_volumes_Å3": {"Nb": 13.2, "Pt": 19.1, "Au": 17.8}}, "structure": {"cell": {"a": 2.833, "b": 15.415, "c": 4.593}, "sites": [["Nb", "4c", 0, 0.0548, 0.25], ["Pt", "4c", 0, 0.3953, 0.25], ["Au", "4c", 0, 0.7184, 0.25]], "relaxed_in": "r²SCAN", "starting_structure": "a calculated one from the Alexandria database"}, "ground_state": {"method": "r²SCAN", "program": "our DFT code", "energy_above_hull_meV_per_atom": 96, "magnetic_order": "none"}, "notes_on_the_results": {"notes": ["The remaining notes are on the crystal's structure and ground state.", "The crystal lies 96 meV per atom above another structure of this formula, one from our own calculations in space group C2/m."]}, "run_times": {"this_property": ["Our DFT code, r²SCAN single point with Bader charges (6 atoms, 972 k-points): 36 s on 4 vCPUs (Intel Xeon)."]}}